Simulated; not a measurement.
{"formula": "ScTi", "space_group": "Pmmn", "property": "plasma frequency and Fermi velocity", "method": {"name": "r²SCAN", "program": "The DFT code and BoltzTraP2 26.3.1", "known_error": "In our tests on 28 metals, its plasma frequencies missed the measured ones by 13% in the median and were mostly too high, most of all in the magnets Fe and FeSn, at 1.7 and 2.6 times the measured."}, "notes": ["BoltzTraP2 interpolated the bands from 1292 irreducible k-points. The sums over the Fermi surface are at 300 K, without spin–orbit coupling. The plasma frequency is Drude's, unscreened. All electrons are taken to have one mean free path λ, which isn't calculated. Correlations that make electrons heavier are left out.", "These are the figures of the magnetic order that is given, and can change much with that order.", "The remaining notes are on the crystal's structure and ground state.", "r²SCAN can give a metal moments that are too large, or that the real one lacks, and can choose the wrong order."], "caution": "The crystal's structure or ground state is in some doubt; see the notes after the results.", "values": {"plasma_frequency_eV": 1.54, "rms_fermi_velocity_1e5_m_per_s": 1.42, "resistivity_times_mean_free_path_1e-16_ohm_m2": 31.9, "lowest_plasma_frequency_eV": 0.85, "highest_plasma_frequency_eV": 2.02, "resistivity_times_mean_free_path_along_best_axis_1e-16_ohm_m2": 18.9, "resistivity_times_mean_free_path_along_worst_axis_1e-16_ohm_m2": 96.0}, "structure": {"origin_choice": 2, "cell": {"a": 3.112, "b": 4.921, "c": 10.904}, "sites": [["Sc", "2a", 0.25, 0.25, 0.0559], ["Sc", "2b", 0.25, 0.75, 0.2246], ["Ti", "2a", 0.25, 0.25, 0.5314], ["Ti", "2b", 0.25, 0.75, 0.687]], "relaxed_in": "r²SCAN", "starting_structure": "a calculated one from the Open Quantum Materials Database"}, "ground_state": {"method": "r²SCAN", "program": "dft", "energy_above_hull_meV_per_atom": 78, "magnetic_order": "antiferromagnetic"}, "notes_on_the_results": {"notes": ["The plasma frequency is 2.02 eV along b, 1.51 along a and 0.85 along c, with a root mean square of 1.54. On their own k-mesh, these sums have 0.94 states per eV and atom at the Fermi level.", "The resistivity times λ is 18.9 × 10⁻¹⁶ Ω m² along b, 32.6 along a and 96.0 along c, with a harmonic mean of 31.9.", "The remaining notes are on the crystal's structure and ground state.", "Another structure of this formula, one from OQMD in space group Pbcm, lies 23 meV per atom below the crystal.", "In its magnetic order, a distortion shifts atoms by up to 0.02 Å, which is averaged out in the structure that is given."]}, "run_times": {"this_property": ["r²SCAN single point with band energies, 9 runs (16 atoms, 288 k-points, spin-polarised): from 47 s (bands at 184 k-points) to 3.1 min (bands at 320 k-points) on 16 vCPUs, summing to 17 min.", "BoltzTraP2, band interpolation and Boltzmann transport, 4 runs (16 atoms, 36 bands): from 8 s (68 irreducible k-points) to 19 s (1,292 irreducible k-points) on 4 vCPUs (AMD EPYC), summing to 43 s.", "Together these used 4.7 vCPU-hours."]}}